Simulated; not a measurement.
{"formula": "Rb4NaMg3F12", "space_group": "Im-3m", "property": "band gap", "method": {"name": "HSE06, without phonons or spin–orbit coupling", "program": "dft", "known_error": "In our tests HSE06 and r²SCAN disagreed on which magnets are half-metals, as on Co₂MnSi and Co₂FeSi, and we have no test of one spin's gap against measurement."}, "notes": ["HSE06 exaggerates a metal's splitting of the spins, and can make a half-metal of one that really has no such gap, or no moments.", "The calculation keeps the crystal's symmetry, so it could miss a gap that needs orbitals or charges to order, or atoms to pair.", "The remaining notes are on the crystal's structure and ground state.", "Without a U, r²SCAN can turn an insulating oxide or halide with moments into a metal.", "r²SCAN can give a metal moments that are too large, or that the real one lacks, and can choose the wrong order."], "caution": "The crystal's structure or ground state is in some doubt; see the notes after the results.", "values": {"band_gap_eV": 0.0, "gap_of_one_spin_eV": 9.77}, "structure": {"cell": {"a": 8.288}, "sites": [["Rb", "8c", 0.25, 0.25, 0.25], ["Na", "2a", 0, 0, 0], ["Mg", "6b", 0, 0.5, 0.5], ["F", "12d", 0.25, 0, 0.5], ["F", "12e", 0.2686, 0, 0]], "relaxed_in": "r²SCAN", "starting_structure": "a calculated one from the Alexandria database"}, "ground_state": {"method": "r²SCAN", "program": "dft", "energy_above_hull_meV_per_atom": 25, "band_gap_eV": 0.0, "magnetic_order": "ferromagnetic", "kind_of_order_is_decided_in_this_method": false}, "notes_on_the_results": {"notes": ["It is a half-metal in HSE06: the majority spin has a gap of 9.77 eV, with the Fermi level about 0.4 eV above the gap's lower edge.", "In r²SCAN it is a half-metal too.", "The remaining notes are on the crystal's structure and ground state.", "The magnetic order is undecided, since the lowest states are too close to rank with confidence.", "The ground state's Fermi level lies less than 0.1 eV below a gap of about 8.2 eV, with 1 hole between them for every 20 atoms. A functional without exact exchange, or a high symmetry, can spread out a carrier that the real crystal traps."]}, "run_times": {"this_property": ["HSE06 single point with band energies (20 atoms, 4×4×4 k-mesh, bands at 1 k-point, spin-polarised): 20 s on 16 vCPUs (AMD EPYC)."]}}